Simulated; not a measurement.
{"formula": "SmOBr", "space_group": "P4/nmm", "property": "Seebeck coefficient against doping and temperature", "of": {"carriers": "holes"}, "method": {"name": "Boltzmann equation at a constant relaxation time, on HSE06's bands without spin–orbit coupling, as our own script fitted them to its levels and r²SCAN's", "program": "Our DFT code and BoltzTraP2 26.3.1", "known_error": "In our only tests with gaps over 1 eV in r²SCAN, on three oxides and TiCoSb, whose gaps reach 2.2 eV, it fell short of all 14 measured coefficients, typically by a third. Those tests were with spin–orbit coupling."}, "notes": ["BoltzTraP2 interpolated the bands from 163 k-points that symmetry leaves distinct, and misses further points near the edges by about 1 meV.", "Each mass is that of one parabolic band with as many holes and the same conductivity or Seebeck coefficient.", "The values without an axis are for grains of all orientations side by side.", "While one sign of carrier conducts, the coefficient depends on how the relaxation time changes with energy, and not on its length. The second set of values has scattering in proportion to the density of states, which in doped crystals missed measurements by more, nearly always falling short, and sometimes had the wrong sign.", "Doping only moves the Fermi level in the static crystal's bands, which is crude at 10²¹ per cm³. Phonon drag and polarons are left out, and whether the crystal can be so doped or so heated isn't calculated.", "The remaining notes are on the crystal's structure and ground state.", "Sm is calculated as trivalent, with its 4f electrons held in the core, so their moment and levels are left out. Its PAW file is pslibrary's, regenerated with an added f projector that was set by agreement with VASP.", "Sm's empty 4f level may really lie below the conduction band, and narrow the gap.", "The gap in r²SCAN+rVV10 is usually too narrow, unless a real 4f level lies inside it."], "caution": "Some of these results are doubtful; see the notes after them.", "values": {"net_doping_per_cm3": [1e+18, 1e+19, 1e+20, 1e+21], "seebeck_coefficient_microvolt_per_K": {"300 K": [668, 471, 280, 111], "600 K": [758, 560, 363, 173], "900 K": [805, 606, 408, 215]}, "seebeck_coefficient_with_scattering_by_density_of_states_microvolt_per_K": {"300 K": [572, 376, 201, 74], "600 K": [698, 500, 306, 135], "900 K": [755, 556, 360, 173]}, "seebeck_coefficient_by_axis_microvolt_per_K": {"a": {"300 K": [676, 478, 284, 116], "600 K": [765, 567, 369, 179], "900 K": [810, 612, 414, 220]}, "c": {"300 K": [657, 460, 272, 104], "600 K": [746, 548, 351, 160], "900 K": [794, 595, 398, 205]}}, "conductivity_over_relaxation_time_1e18_per_ohm_m_s": {"300 K": [0.015, 0.15, 1.5, 16], "600 K": [0.015, 0.15, 1.5, 15], "900 K": [0.014, 0.14, 1.4, 14]}, "conductivity_over_relaxation_time_by_axis_1e18_per_ohm_m_s": {"a": {"300 K": [0.014, 0.14, 1.4, 15], "600 K": [0.014, 0.14, 1.4, 14], "900 K": [0.014, 0.14, 1.4, 14]}, "c": {"300 K": [0.019, 0.19, 1.8, 18], "600 K": [0.017, 0.17, 1.7, 15], "900 K": [0.015, 0.15, 1.5, 14]}}, "fermi_level_below_the_valence_band_top_eV": {"300 K": [-0.12, -0.06, 0.0, 0.1], "600 K": [-0.31, -0.2, -0.07, 0.07], "900 K": [-0.53, -0.35, -0.17, 0.03]}, "conductivity_mass_in_electron_masses": {"300 K": [1.8, 1.8, 1.8, 1.8], "600 K": [1.9, 1.9, 1.9, 1.9], "900 K": [2.0, 2.0, 2.0, 2.1]}, "seebeck_mass_in_electron_masses": {"300 K": [3.9, 3.9, 4.0, 4.1], "600 K": [3.9, 3.9, 3.9, 3.8], "900 K": [3.7, 3.7, 3.7, 3.6]}, "highest_power_factor_over_relaxation_time_1e10_W_per_m_K2_s": {"300 K": 20, "600 K": 44, "900 K": 63}, "doping_at_that_power_factor_per_cm3": {"300 K": 7e+20, "600 K": 1e+21, "900 K": 1e+21}, "seebeck_coefficient_at_that_power_factor_microvolt_per_K": {"300 K": 134, "600 K": 173, "900 K": 215}, "gap_of_these_bands_eV": 5.59}, "structure": {"origin_choice": 2, "cell": {"a": 3.94, "c": 7.909}, "sites": [["Sm", "2c", 0.25, 0.25, 0.1479], ["O", "2a", 0.75, 0.25, 0], ["Br", "2c", 0.25, 0.25, 0.6531]], "relaxed_in": "r²SCAN+rVV10", "starting_structure": "a measured one from the Crystallography Open Database"}, "ground_state": {"method": "r²SCAN+rVV10", "program": "our DFT code", "energy_above_hull_meV_per_atom": 0, "magnetic_order_without_4f_moments": "none"}, "notes_on_the_results": {"notes": ["The bands are r²SCAN's, corrected by a fit to HSE06's own levels at 60 k-points. Near the edges the fit misses a point that is left out of it by about 7 meV, on average.", "The bands have a gap of 5.59 eV, against a gap of 4.91 eV in r²SCAN. The 4f electrons of Sm are held in the core. That leaves out their moments, which would scatter the carriers, and their levels, which may lie in the gap and trap them.", "Within 0.3 eV of their top, the valence bands have maxima at Γ (one valley), at Γ (one valley, shared by 2 bands, 0.08 eV lower) and at a point near k = (0.17, 0.17, 0.5) (4 valleys, 0.30 eV lower). Here k is in the reciprocal axes of the conventional cell. Valleys with a barrier of under 15 meV between them count as one.", "These bands leave out spin–orbit coupling, which our DFT code can't give with the PAW files that we made to hold 4f in the core. It would change the coefficient wherever it splits or moves a band's edge. In VASP's r²SCAN, the bands have a gap of 4.78 eV with it, and a gap of 4.92 eV without.", "The highest power factor is sought among the dopings of 10¹⁷ to 10²¹ per cm³ that give the coefficient the carriers' own sign, and leave the Fermi level within 0.5 eV of the gap. At 600 and 900 K it is still rising at one of those limits."]}, "run_times": {"this_property": ["Our DFT code, r²SCAN single point, 2 runs (6 atoms): 5 s (64 k-points) and 9 s (294 k-points) on 4 vCPUs (AMD EPYC).", "Our DFT code, r²SCAN single point with band energies, 6 runs (6 atoms, 64 k-points): from 5 s (bands at 10 k-points) to 10 s (bands at 58 k-points) on 4 vCPUs (AMD EPYC), summing to 45 s.", "Gaussian-process model of a hybrid's correction to the bands, 3 runs: 1 s each on 4 vCPUs (Intel Xeon), summing to 3 s.", "Our DFT code, HSE06 single point with band energies, 2 runs (6 atoms, 75 k-points, light settings): 1.7 min (bands at 20 k-points) and 2.1 min (bands at 28 k-points) on 16 vCPUs (AMD EPYC).", "BoltzTraP2, band interpolation and Boltzmann transport (6 atoms, 10 bands, 163 irreducible k-points): 5 s on 4 vCPUs (Intel Xeon).", "BoltzTraP2, band interpolation and search for valleys (6 atoms, 10 bands, 163 irreducible k-points): 2 s on 4 vCPUs (Intel Xeon).", "Together these used 65 vCPU-minutes."]}}